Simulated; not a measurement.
{"property": "XPS core-level shifts at a defect", "host": "hafnon, HfSiO₄", "formula": "HfSiO4", "space_group": "I4_1/amd", "defect": "Ti on a site of Hf next to a vacancy of Hf", "symbol": "Ti_Hf–v_Hf(-2)", "charge": -2, "series": ["Core-level shifts of Ti in hafnon, HfSiO₄", "Core-level shifts of the host's atoms around a guest on a site of Hf next to a vacancy of Hf in hafnon, HfSiO₄"], "method": "Every value is calculated by DFT, and not measured, in the plane-wave PAW program VASP 6.6.1. The cell has 180 sites, on a lattice from r²SCAN in our DFT code, with one mean-value k-point, a cutoff of 410 eV and the PAW files Hf_sv_GW, O, Si_GW and Ti_sv. The start is the lowest state of this charge in an earlier search of many sites, shapes and spins, in r²SCAN and HSE06. Its relaxation is in the meta-GGA r²SCAN, as a closed shell. That state's bonds, charges and core levels are used to choose at most three atoms, within 5.5 Å of the defect. On that structure, r²SCAN, the screened hybrid HSE06 and the GGA PBEsol give each one's binding energy as the difference of two total energies (ΔSCF), without and with a whole core hole. Its electron leaves the cell, the valence electrons relax, and the atoms and the other core electrons are held. The hole has no spin, and there is no spin–orbit coupling. Such an energy holds a constant of the PAW file, so only its shift is given, from a reference in the same supercell. Our own code aligns each cell with the perfect one by its far atoms' core levels, and takes out the potential of a charged defect's images, as Kumagai and Oba's point charges (Phys. Rev. B 89, 195205) in the crystal's calculated static permittivity. Bader charges are from critic2, with the smooth valence density summed in the whole density's basins, so they can differ from all-electron ones. The warm-ups start from neutral atoms' density, which in a charged cell draws a harmless warning from VASP's mixer (BRMIX).", "definitions": "A positive shift is to a higher binding energy. It's that between two peaks of one sample, with one Fermi level, in the limit of few defects. A defect that moves the Fermi level also moves all the peaks together, which isn't counted. A charged defect's own potential is counted, with no screening by free carriers or by a nearby defect of the other sign. The initial-state part is from the Kohn–Sham core level in the ground state, and the screening part is the rest, which is negative where the electrons screen the hole better than at the reference. The final state is the one that an SCF with a closed shell reached, and there are no satellites, widths or intensities. Few atoms lie beside a dilute defect, so a shift doesn't show that its peak could be seen. A small v is a vacancy.", "lab_check": "This method missed its lab check, whose mark was a mean miss of 25%. On 36 shifts of a host's atom with one or two known bonds changed, r²SCAN's mean miss was 0.63 eV, or 56% of the measured shifts' mean size (59% in HSE06 and 52% in PBEsol). Of the 34 that were measured at 0.3 eV or more, it gave 33 the right sign and 1 almost no shift, but it gave the smaller shift of Si–H in silicon the wrong sign. All are lines of O, C, Si, Ge or As, so no metal's line was checked, and none was measured at a lone defect in a bulk crystal. They are of the same bond at a surface, at an interface or in a film, where its strain, screening and charge differ. Our shift was too large in 13 of the 14 where our defect was charged (mostly O–H), and too small in 15 of the 22 where it was neutral. On 6 shifts between two forms of a guest, mostly in heavily doped or implanted samples, r²SCAN's mean miss was 2.55 eV (89%), with every sign right. Most of that miss is from two shifts in SiO₂ between forms of opposite charge, which it made about 2.5 times too large.", "known_error": "In our tests in r²SCAN, a cell about twice as large moved 35 shifts at 16 charged defects by a mean 0.02 eV (1.5% of their mean size) and at most 0.08, and 12 shifts at 6 neutral ones by a mean 0.04 eV (6%) and at most 0.15, at a deep defect in silicon. A cutoff of 600 eV with harder PAW files for the light elements moved 20 shifts by a mean 0.01 eV (0.7%). Like atoms' core levels in the perfect cells differ by up to 0.04 eV, and mostly by under 0.01, so a shift of under 0.1 eV means little. Searching 61 defects again, with three times the random moves, found a lower state at 7 of their 183 stable charges (4%).", "lines": [{"line": "Ti 2p", "atom": "Ti1", "which": "the defect's own Ti", "neighbours_in_r²SCAN": "7 O at 1.83 to 2.16 Å", "Bader_charge_in_r²SCAN_e": 2.37, "against": "the line of Ti_Hf(0) in the same crystal", "shift_eV": {"r²SCAN": -0.85, "HSE06": -0.88, "PBEsol": -0.82}, "agreement_between_methods": "The three methods agree on the sign. They span 0.06 eV, or 7% of their mean size.", "parts_in_r²SCAN_eV": {"initial_state": -1.07, "screening": 0.22}, "alignment_and_images_included_in_r²SCAN_eV": -0.68, "reference_sites_in_r²SCAN": [{"neighbours": "8 O at 2.04 to 2.23 Å", "Bader_charge_e": 2.4}]}, {"line": "O 1s", "atom": "O2", "which": "the O whose bonds the defect changes most, or one of several such, which is on or near a site of its own, 1.8 Å from the nearest part of the defect", "neighbours_in_r²SCAN": "1 O at 1.49 Å and 1 Si at 1.70 Å", "Bader_charge_in_r²SCAN_e": -0.77, "against": "the line of O in the perfect crystal", "note": "With the hole the lowest empty level lies only 0.05 eV in r²SCAN and 0.05 eV in PBEsol above the highest filled one, at this k-point. So some charge may have fallen towards that hole, or another final state may lie close by, and this shift is less sure.", "shift_eV": {"r²SCAN": 1.29, "HSE06": 1.56, "PBEsol": 1.12}, "agreement_between_methods": "The three methods agree on the sign. They span 0.44 eV, or 33% of their mean size.", "parts_in_r²SCAN_eV": {"initial_state": 1.47, "screening": -0.18}, "alignment_and_images_included_in_r²SCAN_eV": -0.72, "reference_sites_in_r²SCAN": [{"neighbours": "1 Si at 1.62 Å and 2 Hf at 2.12 to 2.26 Å", "Bader_charge_e": -1.48}]}, {"line": "O 1s", "atom": "O13", "which": "of the O at and around the defect, the one with the largest initial-state shift, which is on or near a site of its own, 2.3 Å from the nearest part of the defect", "neighbours_in_r²SCAN": "1 O at 1.49 Å, 1 Si at 1.71 Å and 1 Hf at 2.32 Å", "Bader_charge_in_r²SCAN_e": -0.86, "against": "the line of O in the perfect crystal", "note": "With the hole the lowest empty level lies only 0.05 eV in PBEsol above the highest filled one, at this k-point, and the far atoms feel only part of the charge that they do of a hole in the perfect crystal (67% in PBEsol). So some charge may have fallen towards that hole, or another final state may lie close by, and this shift is less sure.", "shift_eV": {"r²SCAN": 1.83, "HSE06": 2.04, "PBEsol": 1.73}, "agreement_between_methods": "The three methods agree on the sign. They span 0.31 eV, or 17% of their mean size.", "parts_in_r²SCAN_eV": {"initial_state": 2.06, "screening": -0.23}, "alignment_and_images_included_in_r²SCAN_eV": -0.7, "reference_sites_in_r²SCAN": [{"neighbours": "1 Si at 1.62 Å and 2 Hf at 2.12 to 2.26 Å", "Bader_charge_e": -1.48}]}], "structure_in_r²SCAN": {"shape": "One Ti lies on an 8-fold site of Hf, with 7 O at 1.83 to 2.16 Å. An 8-fold site of Hf is empty, 3.66 Å from the Ti. Of the host's other atoms, these have drawn together: O–O from 2.83 to 1.49 Å.", "largest_force_eV_per_Å": 0.04, "triplet_above_the_closed_shell_at_this_structure_and_k_point_eV": 3.34, "nearest_and_most_shifted_atoms": {"columns": "atom, x, y and z (Å from the defect's middle), Bader charge (e), and initial-state shift (eV; Hf 4f, O 1s, Si 2p and Ti 2p) from its own site in the perfect crystal, or for one of the defect's own atoms from its reference", "rows": ["Ti1 1.632 0.000 -0.829 +2.37 -1.07", "O2 -0.175 0.409 1.824 -0.77 +1.47", "O3 -0.165 -0.001 -1.166 -1.31 -0.49", "O4 2.327 0.001 1.115 -1.46 -0.22", "O5 3.688 0.006 -1.033 -1.46 -0.25", "O6 1.617 -2.035 -0.315 -1.45 -0.47", "O7 1.631 2.038 -0.309 -1.45 -0.47", "O8 1.748 1.207 -2.600 -1.45 -0.32", "O9 1.749 -1.222 -2.606 -1.45 -0.33", "O10 -3.780 0.023 1.230 -1.45 -1.92", "O11 -1.657 2.197 0.497 -1.43 -1.75", "O12 -1.619 -2.202 0.458 -1.45 -1.96", "O13 -1.102 1.080 2.772 -0.86 +2.06", "O14 -2.881 -0.002 -1.266 -1.45 -1.63", "O15 -1.701 -1.455 3.026 -1.46 -1.47", "Si16 1.702 -0.006 -3.674 +3.19 -0.43", "Hf17 -1.639 -3.264 2.232 +2.72 -1.09"]}, "references": {"Ti_Hf(0)": "One Ti lies on an 8-fold site of Hf, with 8 O at 2.04 to 2.23 Å."}, "primitive_cell_Å": ["3.2906 3.2906 2.9854", "-3.2906 -3.2906 2.9854", "3.2906 -3.2906 -2.9854"], "supercell_matrix": [[3, 1, 1], [-1, 0, 2], [-2, -3, -2]], "nearest_image_Å": 13.7}, "run_times": ["r²SCAN relaxation in VASP, with core levels and a triplet's single point, 2 runs (179 to 180 atoms): 1,825 to 2,649 s each on 16 vCPUs (AMD EPYC, Intel Xeon).", "r²SCAN relaxation of the perfect cell in VASP, with core levels (180 atoms): 632 s on 16 vCPUs (AMD EPYC).", "r²SCAN single point in VASP, and its Bader charges in critic2, 3 runs (179 to 180 atoms): 389 to 455 s each on 16 vCPUs (AMD EPYC, Intel Xeon).", "r²SCAN single points without a core hole and with each, in VASP, from a semilocal warm-up, 3 runs (179 to 180 atoms): 1,181 to 3,894 s each on 16 vCPUs (AMD EPYC).", "HSE06 single point without a core hole, in VASP, from a semilocal warm-up, 3 runs (179 to 180 atoms): 1,915 to 2,858 s each on 16 vCPUs (AMD EPYC, Intel Xeon).", "HSE06 single point with a core hole, in VASP, from a semilocal warm-up, 5 runs (179 to 180 atoms): 2,060 to 19,514 s each on 16 vCPUs (AMD EPYC).", "PBEsol single points without a core hole and with each, in VASP, from a semilocal warm-up, 3 runs (179 to 180 atoms): 551 to 1,647 s each on 16 vCPUs (AMD EPYC).", "PBEsol single point without a core hole, in VASP, from a semilocal warm-up (180 atoms): 259 s on 16 vCPUs (AMD EPYC)."]}